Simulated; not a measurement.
{"formula": "SrAlIrO6", "space_group": "P312", "property": "magnetic moments under pressure", "method": {"name": "r²SCAN, from cells of slightly less and more volume with the shape and atoms relaxed, at 0 K", "program": "our DFT code", "known_error": "In our tests of r²SCAN on three strongly magnetic metals, the net moment's fall with pressure was within 12% of the measured one in two of them, but three times too small in YFe₂, and in 29 crystals whose d ln m/d ln V was 1 or more, another meta-GGA found no magnetic order in half, and typically differed by a factor of two in the rest."}, "notes": ["The values leave out spin–orbit coupling.", "The remaining notes are on the crystal's structure and ground state.", "Without a U, r²SCAN can turn an insulating oxide or halide with moments into a metal.", "The magnetic orders were compared without spin–orbit coupling, which is strong on Ir, and can change which is lowest.", "r²SCAN can give a metal moments that are too large, or that the real one lacks, and can choose the wrong order."], "caution": "Some of these results are doubtful; see the notes after them.", "values": {"log_moment_slope_with_log_volume": 0.03, "hydrostatic_bulk_modulus_GPa": 99.2}, "structure": {"cell": {"a": 5.034, "c": 5.405}, "sites": [["Sr", "1a", 0, 0, 0], ["Al", "1d", "1/3", "2/3", 0.5], ["Ir", "1f", "2/3", "1/3", 0.5], ["O", "6l", 0.0004, 0.3786, 0.6941]], "relaxed_in": "r²SCAN", "starting_structure": "a calculated one from the Alexandria database"}, "ground_state": {"method": "r²SCAN", "program": "our DFT code", "energy_above_hull_meV_per_atom": 65, "magnetic_order": "antiferromagnetic"}, "repeats": [{"of": "a calculation under pressure", "report": ["This is VASP's calculation of the response to pressure, in r²SCAN, after the crystal was relaxed again.", "Under pressure: with 2% less and more volume (steps of 0.02 in ln V), and the shape and atoms relaxed, in the same magnetic order, the pressure changes by +2.09 and −1.90 GPa, which is a bulk modulus of 99.7 GPa.", "The integral of the spin density's size, which is 0.21 μB per atom, changes by −0.04% when squeezed and by +0.11% when stretched, so d ln m/d ln V is 0.04.", "To allow for noise, this repeat takes a kink 1.5 times as large as a first run would. It may leave a strained cell's shape less fully relaxed."], "run_times": {"this_calculation": ["The learned potential PET-OMat, finite-difference Hessian to precondition DFT's relaxation, 4 runs (18 atoms): 9 to 11 s each on 4 vCPUs (AMD EPYC), summing to 38 s."]}}], "notes_on_the_results": {"notes": ["With 2% less and more volume (steps of 0.02 in ln V), and the shape and atoms relaxed, in the same magnetic order, the pressure changes by +2.07 and −1.90 GPa, which is a bulk modulus of 99.2 GPa. Each 1% of volume changes a by 0.19% and c by 0.62%.", "The integral of the spin density's size, which is 0.20 μB per atom, changes by −0.04% when squeezed and by +0.10% when stretched, so d ln m/d ln V is 0.03.", "Its elastic constants didn't settle whether the structure is mechanically stable, and these results are for it with its symmetry kept.", "The remaining notes are on the crystal's structure and ground state.", "In its magnetic order, a distortion strains the crystal by up to 0.7% and shifts atoms by up to 0.02 Å, which is averaged out in the structure that is given."]}, "run_times": {"this_property": ["Our DFT code, r²SCAN relaxation in a fixed cell, 7 runs (18 atoms, 360 k-points, spin-polarised): from 45 s (2 steps) to 1.8 min (6 steps) on 16 vCPUs (AMD EPYC), summing to 8.7 min."]}}